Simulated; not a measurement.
{"material": "amorphous Sb₆Se₉₄", "family": "infrared chalcogenide glasses", "design": {"base": "Se", "second": "Sb", "second_percent": 6, "third": null, "third_percent": 0, "fourth": null, "fourth_percent": 0}, "nominal_atomic_percent": {"Sb": 6.0, "Se": 94.0}, "method": "One cell of this glass, which learned potentials quenched from the melt and DFT then relaxed. One cell's values scatter about the glass's. The melts were cooled under a load, which was chosen to bring six trial glasses near their measured densities. So fast a quench leaves more disorder than a real glass has, and the composition may really crystallise or unmix. VASP then calculated the cells in r²SCAN+rVV10 at one k-point, without spin. A cell counts as relaxed if no force is over 0.15 eV/Å. A learned potential proposes how the ions follow a strain or a field, and directions in which it slides are pinned. That can leave one cell's modulus a fifth too high. The moduli are Voigt's averages, an upper bound. Neighbours are counted within 0.4 Å of the sum of their covalent radii but not across four-membered rings, and their means are over the atoms. The mean bond length averages each kind of bond's median. The formation energy is from the elements' crystals and molecules, whose runs had their own cutoff and k-meshes, with no correction. The electrons' responses are plain r²SCAN's. The spectrum is of independent electrons on a finer mesh, with the empty bands raised by HSE06's shift. Tauc's line is fitted where α is 100,000 to 400,000 per cm. The index is at 1550 nm, from that spectrum alone. The index leaves out the defects' absorption, below the Tauc gap or under 0.25 eV in r²SCAN. A nearly gapless cell's index can be a fifth from the others'.", "check_against_measurements": {"summary": "Against measurements on chalcogenide films and glasses, this method's mean error, and its root-mean-square error in a change, were: density 3% low and 4% (32 cases, and 1 with no value); Young's modulus 14% low and 20% (32 cases); index 7% high and 11% (18 cases); dielectric constant κ 4% high and 24% (8 cases, and 2 with no value); Tauc gap 22% low and 29% (27 cases). Over amorphous materials of all sorts, they were 1% high and 2% for 50 bond lengths, and 1% high and 13% for 53 coordination numbers. Between like materials the Tauc gap did no better than predicting no change. There were too few cases to judge dielectric constant κ. No formation energy or thermal conductivity was compared.", "properties": {"density": {"bar": "met", "least_change_taken_as_resolved": "10%"}, "Young's modulus": {"bar": "missed, with an error in a change of 20%, against a bar of 13% and 44% for predicting no change", "least_change_taken_as_resolved": "22%"}, "refractive index": {"bar": "missed, with an error in a change of 11%, against a bar of 3.5% and 22% for predicting no change", "least_change_taken_as_resolved": "13%"}, "mean bond length": {"bar": "missed, with an error in a change of 2.7% among films, against a bar of 2% and 22% for predicting no change", "least_change_taken_as_resolved": "4%"}, "mean coordination number": {"bar": "missed, with an error in a change of 13% (15% among films), against a bar of 10% and 69% for predicting no change", "least_change_taken_as_resolved": "17%"}}, "failed": {"Tauc gap, between like materials": "an error in a change of 29%, against a bar of 9% and 24% for predicting no change"}}, "atoms_in_the_cell": {"Sb": 6, "Se": 94}, "density_g_per_cm3": 4.362, "youngs_modulus_gpa": 12.09, "mean_coordination": 2.08, "mean_bond_length_angstrom": 2.411, "formation_energy_ev_per_atom": 0.061, "static_dielectric_constant": 10.083, "refractive_index": 2.777, "tauc_gap_ev": 1.299, "bulk_modulus_gpa": 9.966, "shear_modulus_gpa": 4.658, "electronic_dielectric_constant": 7.94, "hse06_gap_between_levels_at_gamma_ev": 0.846, "failures": [], "structure_from_the_learned_potential": {"cubic_cell_side_angstrom": 14.497, "positions_angstrom": {"Sb": [[14.479, 1.075, 13.923], [5.024, 13.002, 3.856], [10.653, 11.843, 2.75], [13.211, 0.202, 3.579], [3.184, 5.198, 12.423], [2.396, 12.578, 0.609]], "Se": [[6.871, 1.307, 4.862], [10.422, 5.486, 4.049], [1.616, 13.114, 7.799], [9.61, 10.702, 11.715], [8.493, 14.022, 5.175], [8.532, 5.832, 11.919], [9.282, 13.994, 13.275], [3.049, 7.191, 5.247], [5.727, 14.481, 7.425], [8.878, 7.16, 4.547], [2.169, 5.3, 1.215], [12.754, 6.967, 1.079], [2.571, 1.332, 14.466], [11.289, 14.312, 1.909], [10.273, 14.338, 8.346], [6.792, 4.865, 1.52], [12.549, 4.778, 0.105], [7.909, 10.923, 7.17], [12.969, 10.554, 2.753], [1.38, 10.968, 4.839], [7.706, 9.359, 1.565], [0.629, 5.51, 2.981], [0.787, 8.241, 7.829], [13.687, 12.903, 7.728], [14.324, 3.865, 6.621], [5.845, 14.021, 11.185], [8.101, 2.524, 3.214], [3.904, 1.386, 8.0], [4.142, 3.301, 3.042], [14.282, 13.141, 0.175], [11.333, 1.932, 11.259], [12.945, 8.169, 12.042], [11.624, 1.741, 4.936], [7.826, 4.379, 6.498], [5.517, 2.487, 12.684], [7.752, 2.294, 12.065], [8.927, 3.968, 13.226], [3.107, 11.759, 12.569], [13.248, 11.734, 11.294], [4.183, 3.349, 6.753], [9.837, 3.541, 7.304], [6.505, 9.113, 6.718], [4.226, 10.433, 4.003], [1.956, 12.918, 3.543], [7.921, 7.942, 14.196], [10.418, 8.937, 9.11], [6.542, 12.114, 10.043], [10.035, 11.833, 13.721], [6.705, 4.434, 8.631], [13.557, 11.123, 4.994], [6.108, 9.111, 4.407], [14.481, 9.937, 12.113], [2.324, 1.092, 2.292], [3.484, 13.766, 11.469], [3.156, 8.776, 0.208], [12.253, 0.373, 9.803], [0.927, 4.263, 11.437], [6.482, 8.015, 9.802], [12.819, 5.639, 6.991], [5.517, 5.316, 3.406], [8.976, 1.688, 8.606], [1.56, 7.075, 14.289], [11.585, 8.199, 13.983], [10.829, 12.403, 5.201], [6.119, 13.17, 14.302], [1.259, 7.611, 3.843], [0.39, 0.467, 11.325], [14.21, 2.299, 2.262], [5.196, 11.629, 1.344], [7.599, 12.363, 3.729], [12.955, 1.979, 6.862], [9.813, 6.655, 8.601], [1.898, 2.185, 10.804], [4.802, 8.387, 11.6], [11.977, 3.334, 1.796], [13.129, 11.067, 8.994], [6.043, 0.758, 0.836], [10.119, 10.073, 7.085], [2.732, 3.402, 4.892], [2.931, 7.262, 10.863], [11.249, 0.869, 13.334], [10.529, 5.757, 10.584], [2.27, 11.435, 9.26], [6.087, 6.462, 14.37], [12.401, 6.477, 4.855], [1.498, 10.183, 1.11], [8.378, 1.027, 1.471], [7.241, 10.582, 11.708], [9.537, 8.78, 2.913], [5.446, 6.39, 8.498], [2.798, 9.575, 8.02], [4.727, 3.796, 10.827], [2.06, 6.404, 7.25], [4.823, 12.545, 6.524]]}}, "structure_relaxed_by_dft": {"cubic_cell_side_angstrom": 14.588, "positions_angstrom": {"Sb": [[0.12, 0.892, 13.729], [4.786, 13.121, 4.317], [10.559, 12.237, 2.59], [13.307, 0.368, 3.699], [3.586, 5.226, 12.737], [2.324, 12.436, 0.404]], "Se": [[7.375, 1.268, 5.152], [10.201, 5.544, 3.864], [1.678, 13.081, 7.504], [9.827, 10.753, 11.777], [8.418, 13.778, 5.335], [8.608, 5.901, 11.983], [9.577, 14.07, 13.326], [2.822, 7.308, 5.537], [5.818, 0.139, 7.75], [8.67, 7.178, 4.635], [2.35, 5.301, 1.474], [12.848, 7.082, 0.864], [2.754, 0.788, 14.458], [11.604, 14.471, 1.795], [10.32, 0.012, 8.497], [7.023, 4.891, 1.556], [12.605, 4.835, 14.581], [7.708, 10.775, 7.16], [12.589, 10.607, 2.159], [0.503, 10.91, 4.978], [7.802, 9.515, 1.666], [0.63, 5.445, 3.07], [0.652, 8.313, 8.315], [13.844, 13.229, 7.636], [14.275, 4.016, 6.398], [6.196, 14.092, 11.465], [8.475, 2.352, 3.315], [3.853, 1.414, 8.118], [4.574, 3.161, 3.288], [14.444, 12.98, 14.148], [11.489, 2.078, 11.315], [13.116, 8.11, 11.861], [11.551, 1.805, 4.956], [7.753, 4.433, 6.521], [5.716, 2.462, 12.789], [7.976, 2.313, 12.192], [9.088, 4.061, 13.312], [3.411, 11.889, 12.511], [13.024, 11.666, 10.919], [4.094, 3.412, 6.938], [9.867, 3.701, 7.179], [6.264, 9.001, 6.532], [3.714, 10.697, 4.438], [1.588, 13.431, 2.836], [8.153, 8.004, 14.476], [10.414, 9.053, 9.157], [6.712, 12.109, 10.35], [10.512, 11.949, 13.706], [6.786, 4.484, 8.721], [12.956, 10.453, 4.573], [5.592, 9.311, 4.309], [14.425, 10.046, 11.867], [2.522, 0.936, 2.232], [3.775, 13.992, 11.666], [3.219, 8.766, 0.584], [12.387, 0.542, 9.822], [1.24, 4.173, 12.114], [6.541, 8.129, 9.86], [12.778, 5.8, 6.702], [5.77, 5.263, 3.482], [9.144, 1.954, 8.717], [1.795, 6.986, 14.528], [11.684, 8.162, 13.759], [11.473, 12.469, 5.022], [6.225, 13.089, 0.02], [1.031, 7.55, 4.058], [0.636, 0.57, 11.144], [14.22, 2.371, 2.192], [4.895, 11.864, 1.505], [7.248, 12.498, 3.714], [12.945, 2.129, 6.83], [9.913, 6.736, 8.631], [2.177, 2.365, 10.84], [5.041, 8.4, 11.818], [12.067, 3.427, 1.73], [13.107, 11.242, 8.565], [6.223, 0.705, 0.834], [9.924, 10.008, 7.096], [2.895, 3.372, 4.89], [3.12, 7.284, 11.195], [11.455, 0.968, 13.383], [10.59, 5.792, 10.598], [2.104, 11.728, 9.369], [6.304, 6.53, 14.554], [12.248, 6.499, 4.522], [1.414, 10.145, 1.251], [8.525, 0.868, 1.541], [7.476, 10.602, 12.012], [9.418, 8.956, 3.257], [5.49, 6.452, 8.667], [2.654, 9.644, 8.588], [4.926, 3.829, 10.974], [1.938, 6.526, 7.583], [4.933, 12.721, 6.925]]}}, "run_times": ["melt and quench on a learned NEP in LAMMPS, and an anneal on PET-MAD-S 1.6, 6 runs (100 atoms): 700 to 732 s each on 4 vCPUs (Intel Xeon).", "r²SCAN+rVV10 relaxation in VASP, 6 runs (100 atoms): 692 to 1,727 s each on 16 vCPUs (AMD EPYC, Intel Xeon).", "r²SCAN response to a field in VASP, 4 runs (100 atoms): 1,828 to 3,746 s each on 16 vCPUs (AMD EPYC, Intel Xeon).", "r²SCAN+rVV10 force constants in VASP, 3 runs (100 atoms): 477 to 1,543 s each on 16 vCPUs (AMD EPYC, Intel Xeon).", "r²SCAN+rVV10 elastic constants in VASP, 6 runs (100 atoms): 804 to 1,468 s each on 16 vCPUs (AMD EPYC, Intel Xeon).", "HSE06 levels in VASP, 4 runs (100 atoms): 191 to 447 s each on 16 vCPUs (AMD EPYC, Intel Xeon).", "r²SCAN optical spectrum in VASP, 4 runs (100 atoms): 431 to 1,025 s each on 16 vCPUs (AMD EPYC, Intel Xeon).", "r²SCAN+rVV10 force constants in VASP, with no result: 467 s on 16 vCPUs (AMD EPYC)."]}